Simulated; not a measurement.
{"formula": "C14H12Cl2N2O", "space_group": "P-1", "property": "band gap", "method": {"name": "HSE06, without phonons or spin–orbit coupling, but for the values that name the coupling", "program": "dft", "known_error": ""}, "notes": ["Coordinates of k are in the reciprocal axes of the conventional cell."], "values": {"band_gap_eV": 3.14, "gap_type": "indirect", "valence_top_at": "zone-boundary point k = (0, 0, 0.5)", "conduction_bottom_at": "zone-boundary point k = (0.5, 0, 0)", "least_direct_gap_eV": 3.17, "least_direct_gap_at": "zone-boundary point k = (0.5, 0, 0)", "band_gap_with_spin_orbit_eV": 3.14}, "structure": {"cell": {"a": 7.856, "b": 8.613, "c": 11.106, "alpha": 97.51, "beta": 105.1, "gamma": 112.99}, "sites": [["C", "2i", 0.0484, 0.3792, 0.2189], ["C", "2i", 0.044, 0.2658, 0.6336], ["C", "2i", 0.0588, 0.3251, 0.4285], ["C", "2i", 0.1206, 0.8298, 0.6381], ["C", "2i", 0.13, 0.8879, 0.4335], ["C", "2i", 0.1306, 0.7765, 0.8373], ["C", "2i", 0.1412, 0.4264, 0.3496], ["C", "2i", 0.1375, 0.3688, 0.5642], ["C", "2i", 0.1858, 0.151, 0.9425], ["C", "2i", 0.2116, 0.9371, 0.5655], ["C", "2i", 0.2355, 0.8225, 0.9767], ["C", "2i", 0.2633, 0.6903, 0.034], ["C", "2i", 0.3306, 0.9875, 0.0626], ["C", "2i", 0.4463, 0.2936, 0.1566], ["H", "2i", 0.0472, 0.0326, 0.9041], ["H", "2i", 0.1084, 0.4559, 0.1574], ["H", "2i", 0.0999, 0.3041, 0.7382], ["H", "2i", 0.1605, 0.2629, 0.9733], ["H", "2i", 0.2489, 0.1693, 0.8656], ["H", "2i", 0.2721, 0.4873, 0.6138], ["H", "2i", 0.347, 0.0548, 0.6161], ["H", "2i", 0.352, 0.7392, 0.1388], ["H", "2i", 0.3574, 0.3442, 0.194], ["H", "2i", 0.4305, -0.0012, 0.1552], ["H", "2i", 0.4587, 0.6073, 0.8795], ["H", "2i", 0.5377, 0.2641, 0.2332], ["O", "2i", 0.2026, 0.5353, 0.979], ["N", "2i", 0.2118, 0.878, 0.7679], ["N", "2i", 0.3186, 0.1345, 0.0529], ["Cl", "2i", 0.247, 1.0177, 0.3449], ["Cl", "2i", 0.3621, 0.6137, 0.4197]], "relaxed_in": "r²SCAN+rVV10", "starting_structure": "a measured one from the Crystallography Open Database"}, "ground_state": {"method": "r²SCAN+rVV10", "program": "dft", "energy_above_hull_meV_per_atom": 305, "band_gap_eV": 2.45, "magnetic_order": "none"}, "notes_on_the_results": {"notes": ["Spin–orbit coupling doesn't change the gap in r²SCAN on this structure, and so is taken not to change HSE06's.", "The remaining notes are on the crystal's structure and ground state.", "Its volume ends 6% smaller than in the measured structure from which it began. The calculation leaves out thermal and zero-point expansion."]}, "run_times": {"this_property": ["HSE06 single point with band energies (62 atoms, 18 k-points, bands at 6 k-points): 33 s on 32 vCPUs (Intel Xeon).", "r²SCAN single point, 2 runs (62 atoms): 7 s (18 k-points) and 15 s (75 k-points) on 16 vCPUs (AMD EPYC).", "r²SCAN single point with band energies, 3 runs (62 atoms, 18 k-points): from 7 s (bands at 15 k-points) to 25 s (bands at 95 k-points) on 16 vCPUs, summing to 52 s.", "r²SCAN+SOC single point with band energies (62 atoms, 18 k-points, with a search for the band edges over many further k-points): 29 s on 16 vCPUs (AMD EPYC).", "Together these used 45 vCPU-minutes.", "Of these, the runs added for a study of the band edges with spin–orbit coupling (methods run: r²SCAN, r²SCAN+SOC) used 27 vCPU-minutes.", "A calculation may also rest on runs that weren't added for it."]}}